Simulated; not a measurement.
{"title": "Selective deposition: Ru(tmm)(CO)₃ [tricarbonyl(trimethylenemethane)ruthenium] on a layer of the inhibitor AcOH [acetic acid] on hydroxylated monoclinic ZrO₂(-111), with 4.5 bridging OH per nm²", "layer": {"each_molecule_binds_by": "AcOH + OH* → C₂H₃O₂* + H₂O", "molecules_in_the_full_cell": 6, "molecules_per_nm2": 4.5, "note": "The layer is taken as given here, whether or not it would form and last at a process's temperature."}, "notation": "A star marks what is bound to the surface, and an inhibitor's group is written as its formula in square brackets.", "series": [{"series": "Selective deposition: Ru(tmm)(CO)₃ [tricarbonyl(trimethylenemethane)ruthenium] on a layer of AcOH [acetic acid] on each surface", "what_changes": "the surface"}, {"series": "Selective deposition: each precursor on a layer of AcOH [acetic acid] on hydroxylated monoclinic ZrO₂(-111), with 4.5 bridging OH per nm²", "what_changes": "the precursor"}, {"series": "Selective deposition: Ru(tmm)(CO)₃ [tricarbonyl(trimethylenemethane)ruthenium] on a layer of each inhibitor on hydroxylated monoclinic ZrO₂(-111), with 4.5 bridging OH per nm²", "what_changes": "the inhibitor"}], "method": {"slab": "The slab was cut from the bulk crystal, with 3 trilayers, of which the lowest is held. Water was split on it, at places that were sought with the learned potential PET-MAD and ranked in r²SCAN+rVV10. Its back has the same ending, which is held too. Learned potentials proposed the layer's packing. For this record DFT relaxed all but the 45 held atoms of the slab's 156 (Zr₃₆C₁₂H₂₄O₈₄), in a periodic cell of 11.97 by 12.18 Å at 114° (1.33 nm²) that is 30 Å high. Those atoms and that height are the full layer's.", "dft": "Plane-wave PAW DFT, with a cutoff of 540 eV (around which the plane waves fade out), the Γ point alone, Gaussian smearing of 0.01 eV and a dipole correction. Each gas is one molecule in a box, at the same cutoff. Structures were converged on r²SCAN+rVV10's own forces, to 0.05 eV/Å, or at worst 0.1, unless a doubt says otherwise, by our optimiser, in which a learned potential only chooses the next point. Each energy is then a single point with a search for lower electronic states, magnetic ones included. The values in HSE06-D3(BJ), optB88-vdW, rev-vdW-DF2 and ωB97M-V are such single points on r²SCAN+rVV10's structures, and not those methods' own minima or saddles.", "search": "The structures were proposed by the potential PET-MAD (PET-MAD-S 1.6, learned from r²SCAN without spin), with D3(BJ) added. For binding, the whole precursor was dropped on the layer from up to 32 starts, and the lowest were briefly annealed with the layer. A reaction's own start counts as bound too, unless the potential's way in to it has a hump that would hinder it. A lower start behind such a hump is noted, or listed as a reaction if it binds by over 1.8 eV. Each search's energies count from the lowest, in DFT, of a few forms of the layer alone, among them any lower one that it had itself made. These reactions were searched, unless a note says otherwise: the sort that is fastest on the clean face and up to two others, at the roomiest places that the layer leaves, and the likeliest of a few sorts of attack on the inhibitor. For each, the precursor was lowered into the layer from up to 32 starts, held with its bonds half made, and annealed. The lowest structures were climbed to saddles, or scanned along those bonds. Where the top was low, the precursor was also drawn back out by stages, to look for a higher point on its way in. DFT then converged the best path's top and its products, but didn't follow the path between them. A saddle has a negative curvature in DFT along the reacting bonds, and may have soft unstable motions besides. Where none was reached, the top is a structure that springs held, without the springs' energy, which can lie above or below the true saddle. Where the way in has a top too, the values are for the one whose free energy at 500 K is estimated to be higher, and each rate takes whichever is higher by its own method and temperature. A second learned potential also annealed some of the best structures, and its structure is used where DFT found that clearly lower. A lower pose or path, or another reaction altogether, may exist.", "warnings": "The optimiser's points go through the program's interface for dynamics, which can warn of a trajectory's energy whenever the search jumps to an unrelated structure. A real change of electronic state at a given structure shows against its single point, and is then listed as a doubt.", "states": "All of these are r²SCAN+rVV10's, unless a key names another method. An atom's number is its place in the cell, and a bonded neighbour is any atom within about 1.3 times the sum of the covalent radii, which at a saddle can be a mere contact. Energies count from the surface before the step, with any arriving gas far away. A slab's gap and edges are those of the whole thin slab at its k-points, surface states and underside included, so they aren't the material's own. The dipole is the whole cell's, and is positive where its positive end is on top. The room above a site is the mean distance to the inhibitors' nearest heavy atom from points 1.5, 3 and 4.5 Å above it, each counted up to 6 Å. Positions are those of the precursor and the atoms that hold it, with the vacuum along +z.", "rates": "Rates are by transition-state theory, from each named method's energies on r²SCAN+rVV10's structures, with a value for each temperature. The spread is the range of the methods' logarithms. rev-vdW-DF2 and optB88-vdW are close kin, so their agreement shows little. Gases are ideal, with their translation, rigid rotation, symmetry number and spin. Estimated vibrations come from a rule of ours, which turns a gas's rigid motions into soft vibrations and is fitted to calculated ones, so their prefactors are only typical ones. On 919 calculated states, most of them outside that fit, it misses the free energy's thermal part by 12% on average (about 13-fold in a rate at 280 °C), and by far more with bulky ligands, so it's shifted to match a like calculated state where there is one. For a bulky precursor that is bonded or reacting on an insulator's layer, that shift instead comes from fits of ours to how tightly its structure is held, made on about 4,000 calculated states. With each face left out in turn, they miss those states' thermal part by 5% on average (about threefold in a rate at 250 °C). They're less sure in the most crowded states, and at a top that is no saddle. Every site is taken to cover 0.2 nm², to match the calculated one, to ignore its neighbours and to trap each molecule that strikes it while it's empty. Desorption follows from that by detailed balance. “At once” marks a constant over kT/h, about 10¹³ s⁻¹, where this theory fails and no spread is given. A reaction's rate is how fast an unreacted site is converted for good, if that were its only reaction. A product can fall back until its by-product leaves, or until a further step uses it up, which is assumed to take a second. Only the time that a site spends unreacted is counted, so a rate can exceed that step's. The rate includes the wait for a molecule, so it can't exceed the collisions, and methods that all reach that limit may still differ on the barrier. Tunnelling, other conformers and a weakly bound molecule's free gliding are left out, so the spread isn't the whole error. These are single steps on an ideal face, and not rates of growth."}, "known_errors": ["This method's transition states missed our check against measurements: r²SCAN+rVV10 put 18 of 19, mostly of small molecules on silicon and metals, lower against the gas than experiments do, and was off by 0.38 eV on average (76% of their mean size, or 3.7 decades in a rate at 250 °C), and rev-vdW-DF2 by 0.30 eV (59%). A second check judged r²SCAN+rVV10's mean errors by pass marks that we fixed beforehand. Its measurements are mostly of small molecules, and its desorptions mostly of weakly bound ones, near 200 K. The 55 free-energy barriers to desorption from metals were 22% off, mostly too high, which passes, but is no better than guessing one value for all (rev-vdW-DF2 was 30% off, mostly too low, and misses). Without Au and Ag r²SCAN+rVV10's error is 32%, which would miss. The 31 on bare oxides and graphite were 18% off, which passes (rev-vdW-DF2 was 29% off, and misses). The 20 prefactors of desorption were 1.5 decades off, mostly too high, which only just passes, but is no better than guessing one value for all. The 16 free-energy barriers to a first reaction on metals were 26% off, mostly too low, which misses (rev-vdW-DF2 was 26% off, mostly too low, and misses). The 14 free-energy barriers to a layer's decomposition on metals were 51% off, mostly too high, which misses, and is no better than guessing one value for all (rev-vdW-DF2 was 50% off, and misses). The worst was four times too high, in a perfect layer that left its fragments no free site, and 3 more layers gave no value. The 10 chances that a precursor reacts at a collision were 4.2 decades off, too high in 8, which misses, and is no better than guessing one value for all (rev-vdW-DF2 was 4.0 decades off, too high in 8, and misses). About half of those references are our estimates from the dose that saturates a face, whereas the calculation is for its best site. The 12 chances that H₂ or CH₄ reacts at a collision with a metal were 1.6 decades off, too high in 12, which passes (rev-vdW-DF2 was 1.0 decades off, too high in 10, and passes). The 43 full layers' densities were 27% off, which misses. On metals the outcome was right for 42 of 43 molecules that react on heating, and 18 of 27 that leave whole, which misses. Another 5 of its slowest cases hadn't ended. No rate was checked for a precursor of Mo, Ru or Hf, on a native oxide, or for any precursor on a layer.", "The layer is one packing in a small periodic cell, on an ideal slab, and a missing molecule repeats in every cell. A real layer has a range of gaps, and boundaries and dirt, and can spread aside to make room. A co-reactant can also change it, as by hydrolysing a silane's remaining ligands. So these numbers don't say whether a real film grows. No barrier in a layer has been checked against a measurement.", "Forty cases on layers were searched again, from another seed and with twice the effort. In r²SCAN+rVV10, 76 bound states moved by 0.06 eV on average (5% of the binding), and three were lower by 0.2 to 0.9 eV. 126 reactions' tops moved by 0.15 eV (13% of their mean distance from the gas's level): 12 were lower by 0.2 to 1.3 eV, and 14 higher by 0.2 to 1.0. So the fastest rate at 250 °C moved over a hundredfold on 17 of 75 faces. Both searches share their potentials and their rules for sites, and can miss the same path.", "Outside the rates, energies are electronic ones, extrapolated to no smearing, with no zero-point, thermal or entropy terms and no spin–orbit coupling. They hold for this slab and coverage, and the slab's size wasn't varied for this case.", "These are calculated steps on ideal slabs, and no forecast of whether or where a film grows, even where the methods agree. A rule that we built on such steps called 22 of 50 published cases of selective deposition rightly (44%), where always saying “no selectivity” gets 25."], "on_the_full_layer": {"the_layer_alone": {"room_above_the_roomiest_site_Å": 3.0, "gap_eV": {"r²SCAN+rVV10": 4.44, "HSE06-D3(BJ)": 5.55}, "band_edges_from_the_vacuum_eV": {"r²SCAN+rVV10": {"highest_filled": -5.7, "lowest_empty": -1.26}, "HSE06-D3(BJ)": {"highest_filled": -6.39, "lowest_empty": -0.85}}, "dipole_e_Å": 0.61}, "binding": {"value": {"quantity": "adsorption energy of the whole precursor, which is negative where it binds", "eV": {"r²SCAN+rVV10": -0.76, "HSE06-D3(BJ)": -0.77, "optB88-vdW": -0.89, "rev-vdW-DF2": -0.59, "ωB97M-V": -0.83}, "agreement": "The slab's 5 methods with dispersion agree on the sign, and span 0.30 eV, or 39% of r²SCAN+rVV10's value."}, "held_by": "bonding of its O to the face's Zr", "shortest_distances_Å": {"its O to the face's Zr": 2.6}, "height_of_its_Ru_above_the_undisturbed_layer's_highest_heavy_atom_Å": 1.4, "bader_charge_of_the_bound_molecule_e": -0.01}, "reactions": [{"sort": "loss of its CO to the gas", "equation": "Ru(tmm)(CO)₃ → Ru(tmm)(CO)₂* + CO"}, {"sort": "an attack at a lone pair of the inhibitor's O", "equation": "[C₂H₃O₂]* + Ru(tmm)(CO)₃ → [C₂H₃O₂]Ru(tmm)(CO)₂* + CO", "outcome": "DFT converged a saddle, which in the learned potential leads from the whole precursor to the products. On the way in between the inhibitors, the potential found no hump that lay above both its own top of the reaction and a level 1.1 eV under the gas.", "values": [{"quantity": "energy of the saddle, from the layer and the gas apart", "eV": {"r²SCAN+rVV10": 1.36, "HSE06-D3(BJ)": 1.37, "optB88-vdW": 1.13, "rev-vdW-DF2": 1.53, "ωB97M-V": 1.06}, "agreement": "The slab's 5 methods with dispersion agree on the sign, and span 0.47 eV, or 35% of r²SCAN+rVV10's value."}, {"quantity": "barrier, from the bound precursor to the saddle", "eV": {"r²SCAN+rVV10": 2.11, "HSE06-D3(BJ)": 2.14, "optB88-vdW": 2.02, "rev-vdW-DF2": 2.12, "ωB97M-V": 1.89}, "agreement": "The slab's 5 methods with dispersion span 0.25 eV, or 12% of r²SCAN+rVV10's value."}, {"quantity": "reaction energy with all the products on the surface, from the layer and the gas apart", "eV": {"r²SCAN+rVV10": 0.99, "HSE06-D3(BJ)": 1.01, "optB88-vdW": 0.77, "rev-vdW-DF2": 1.24, "ωB97M-V": 0.54}, "agreement": "The slab's 5 methods with dispersion agree on the sign, and span 0.70 eV, or 71% of r²SCAN+rVV10's value."}, {"quantity": "reaction energy with its last product in the gas, from the layer and the gas apart", "eV": {"r²SCAN+rVV10": 1.41, "HSE06-D3(BJ)": 1.41, "optB88-vdW": 1.24, "rev-vdW-DF2": 1.59, "ωB97M-V": 0.99}, "agreement": "The slab's 5 methods with dispersion agree on the sign, and span 0.60 eV, or 43% of r²SCAN+rVV10's value."}], "states": [{"state": "the reaction's top", "energy_eV": 1.36, "lengths_Å": {"Ru157–O125": 2.69, "Ru157–C168": 2.85}, "height_of_its_Ru_above_the_undisturbed_layer's_highest_heavy_atom_Å": 1.0, "bonded_neighbours_Å": {"O125": "C123 1.26, Zr105 2.45", "Ru157": "C170 1.87, C172 1.88, C159 2.07, C161 2.13, C160 2.26, C158 2.31", "C168": "O169 1.14"}, "bader_charges_e": {"O125": -1.25, "Ru157": 0.88, "C168": 1.18}, "gap_eV": {"r²SCAN+rVV10": 2.99, "HSE06-D3(BJ)": 3.94}, "dipole_e_Å": 0.43}, {"state": "the products on the surface", "energy_eV": 0.99, "lengths_Å": {"Ru157–O125": 2.3, "Ru157–C168": 4.53}, "height_of_its_Ru_above_the_undisturbed_layer's_highest_heavy_atom_Å": 0.3, "bonded_neighbours_Å": {"O125": "C123 1.26, Ru157 2.30, Zr105 2.71", "Ru157": "C172 1.89, C170 1.89, C159 2.05, C161 2.15, C158 2.24, C160 2.25, O125 2.30", "C168": "O169 1.13"}, "bader_charges_e": {"O125": -1.25, "Ru157": 0.91, "C168": 1.23}, "gap_eV": {"r²SCAN+rVV10": 3.55, "HSE06-D3(BJ)": 4.58}, "dipole_e_Å": 0.38}, {"state": "the surface without what leaves", "energy_eV": 1.41, "lengths_Å": {"Ru157–O125": 2.3}, "height_of_its_Ru_above_the_undisturbed_layer's_highest_heavy_atom_Å": 0.3, "bonded_neighbours_Å": {"O125": "C123 1.26, Ru157 2.30, Zr105 2.68", "Ru157": "C172 1.88, C170 1.90, C159 2.05, C161 2.15, C158 2.24, C160 2.25, O125 2.30"}, "bader_charges_e": {"O125": -1.25, "Ru157": 0.91}, "gap_eV": {"r²SCAN+rVV10": 3.59, "HSE06-D3(BJ)": 4.6}, "dipole_e_Å": 0.38}], "positions_Å": {"the reaction's top": "Zr101 -0.44 14.42 14.45; Zr105 -0.63 11.00 14.69; C123 1.03 10.46 16.87; O125 -0.02 11.11 17.06; Ru157 -0.76 11.71 19.58; C158 -0.30 13.69 20.68; C159 -0.17 12.48 21.41; C160 0.92 11.62 21.10; C161 -1.42 11.79 21.60; H162 -1.17 14.31 20.84; H163 0.60 14.20 20.35; H164 1.00 10.67 21.61; H165 1.85 12.06 20.78; H166 -1.42 10.83 22.10; H167 -2.32 12.38 21.75; C168 0.47 13.59 17.83; O169 -0.02 14.28 17.06; C170 -2.38 12.24 18.80; O171 -3.41 12.60 18.45; C172 -1.04 9.87 19.37; O173 -1.26 8.74 19.38"}}], "not_searched": ["The layer leaves no site for addition of the face's O–H to its tmm ligand and its Ru.", "The clean face's reaction Ru(tmm)(CO)₃ → RuC₇H₆O₃*, with new covalent bonds wasn't searched here."], "rates": {"celsius": [150, 250, 350], "gas_pressure_Pa": 10, "log10_collisions_with_a_site_per_second": [4.2, 4.2, 4.1], "the_whole_molecule": {"vibrations": "estimated", "entropy_of_adsorption_J_per_mol_K_at_250_C_and_1_bar": -175, "desorption": {"log10_prefactor_per_second_at_250_C": 17.1, "arrhenius_activation_energy_eV_at_250_C": {"r²SCAN+rVV10": 0.65, "rev-vdW-DF2": 0.49, "optB88-vdW": 0.79, "HSE06-D3(BJ)": 0.67, "ωB97M-V": 0.72}, "log10_rate_constant_per_second": {"r²SCAN+rVV10": [9.3, 10.8, 11.8], "rev-vdW-DF2": [11.3, 12.4, "at once"], "optB88-vdW": [7.6, 9.5, 10.7], "HSE06-D3(BJ)": [9.2, 10.7, 11.7], "ωB97M-V": [8.5, 10.1, 11.2], "spread": [3.7, 2.9, null]}}, "log10_share_of_sites_taken_if_it_did_not_react": {"r²SCAN+rVV10": [-5.1, -6.6, -7.7], "rev-vdW-DF2": [-7.1, -8.2, -9.0], "optB88-vdW": [-3.4, -5.3, -6.5], "HSE06-D3(BJ)": [-4.9, -6.5, -7.6], "ωB97M-V": [-4.2, -6.0, -7.1], "spread": [3.7, 2.9, 2.5]}}, "reactions": [{"equation": "Ru(tmm)(CO)₃ → Ru(tmm)(CO)₂* + CO"}, {"equation": "[C₂H₃O₂]* + Ru(tmm)(CO)₃ → [C₂H₃O₂]Ru(tmm)(CO)₂* + CO, where the inhibitor's group is in square brackets", "vibrations": "estimated", "over_its_transition_state_from_the_bound_molecule": {"log10_prefactor_per_second_at_250_C": 12.6, "arrhenius_activation_energy_eV_at_250_C": {"r²SCAN+rVV10": 2.1, "rev-vdW-DF2": 2.11, "optB88-vdW": 2.01, "HSE06-D3(BJ)": 2.12, "ωB97M-V": 1.87}, "log10_rate_constant_per_second": {"r²SCAN+rVV10": [-12.4, -7.7, -4.4], "rev-vdW-DF2": [-12.5, -7.8, -4.5], "optB88-vdW": [-11.4, -6.8, -3.7], "HSE06-D3(BJ)": [-12.7, -7.9, -4.6], "ωB97M-V": [-9.7, -5.5, -2.6], "spread": [3.0, 2.4, 2.0]}}, "log10_reverse_rate_constant_per_second": {"r²SCAN+rVV10": [8.3, 9.1, 9.7], "rev-vdW-DF2": [9.2, 9.9, 10.3], "optB88-vdW": [8.4, 9.2, 9.8], "HSE06-D3(BJ)": [8.4, 9.2, 9.7], "ωB97M-V": [6.6, 7.7, 8.5], "spread": [2.6, 2.2, 1.8]}, "desorption_of_its_by_product": {"log10_prefactor_per_second_at_250_C": 15.1, "arrhenius_activation_energy_eV_at_250_C": {"r²SCAN+rVV10": 0.32, "rev-vdW-DF2": 0.25, "optB88-vdW": 0.38, "HSE06-D3(BJ)": 0.31, "ωB97M-V": 0.35}, "log10_rate_constant_per_second": {"r²SCAN+rVV10": [11.2, 12.0, 12.5], "rev-vdW-DF2": [12.0, 12.6, 13.0], "optB88-vdW": [10.6, 11.4, 12.0], "HSE06-D3(BJ)": [11.4, 12.1, 12.6], "ωB97M-V": [10.9, 11.7, 12.2], "spread": [1.4, 1.2, 1.0]}}, "log10_chance_that_a_colliding_molecule_reacts_before_it_leaves": {"r²SCAN+rVV10": [-21.7, -18.5, -16.2], "rev-vdW-DF2": [-23.8, -20.2, -17.6], "optB88-vdW": [-19.0, -16.3, -14.4], "HSE06-D3(BJ)": [-21.9, -18.6, -16.3], "ωB97M-V": [-18.2, -15.6, -13.8], "spread": [5.6, 4.6, 3.8]}, "log10_rate_per_site_per_second_if_it_were_the_only_reaction": {"r²SCAN+rVV10": [-17.5, -14.3, -12.1], "rev-vdW-DF2": [-19.6, -16.0, -13.5], "optB88-vdW": [-14.8, -12.1, -10.2], "HSE06-D3(BJ)": [-17.6, -14.4, -12.2], "ωB97M-V": [-14.0, -11.4, -9.7], "spread": [5.6, 4.6, 3.8]}}]}}, "on_the_layer_with_one_molecule_missing": {"the_layer_alone": {"room_above_the_roomiest_site_Å": 3.8, "gap_eV": {"r²SCAN+rVV10": 4.42, "HSE06-D3(BJ)": 5.53}, "band_edges_from_the_vacuum_eV": {"r²SCAN+rVV10": {"highest_filled": -5.74, "lowest_empty": -1.32}, "HSE06-D3(BJ)": {"highest_filled": -6.44, "lowest_empty": -0.91}}, "dipole_e_Å": 0.57}, "binding": {"value": {"quantity": "adsorption energy of the whole precursor, which is negative where it binds", "eV": {"r²SCAN+rVV10": -0.91, "HSE06-D3(BJ)": -1.0, "optB88-vdW": -1.04, "rev-vdW-DF2": -0.74, "ωB97M-V": -1.0}, "agreement": "The slab's 5 methods with dispersion agree on the sign, and span 0.30 eV, or 33% of r²SCAN+rVV10's value."}, "held_by": "no bond or hydrogen bond, going by distances", "shortest_distances_Å": {"its C to the face's Zr": 3.17}, "height_of_its_Ru_above_the_undisturbed_layer's_highest_heavy_atom_Å": 1.1, "bader_charge_of_the_bound_molecule_e": -0.01}, "reactions": [{"sort": "addition of the face's O–H to its tmm ligand and its Ru", "equation": "O–H* + Ru(tmm)(CO)₃ → O–Ru(CO)₃(tmm·H)*"}, {"sort": "loss of its CO to the gas", "equation": "Ru(tmm)(CO)₃ → Ru(tmm)(CO)₂* + CO", "outcome": "Its products lie above any top that was found, so it rises to them.", "values": [{"quantity": "reaction energy with all the products on the surface, from the layer and the gas apart", "eV": {"r²SCAN+rVV10": 0.93, "HSE06-D3(BJ)": 0.86, "optB88-vdW": 0.75, "rev-vdW-DF2": 1.2, "ωB97M-V": 0.55}, "agreement": "The slab's 5 methods with dispersion agree on the sign, and span 0.65 eV, or 70% of r²SCAN+rVV10's value."}, {"quantity": "reaction energy with its last product in the gas, from the layer and the gas apart", "eV": {"r²SCAN+rVV10": 1.27, "HSE06-D3(BJ)": 1.11, "optB88-vdW": 1.09, "rev-vdW-DF2": 1.43, "ωB97M-V": 0.9}, "agreement": "The slab's 5 methods with dispersion agree on the sign, and span 0.53 eV, or 42% of r²SCAN+rVV10's value."}], "states": [{"state": "the products on the surface", "energy_eV": 0.93, "lengths_Å": {"Ru152–O115": 2.47, "Ru152–C165": 4.73}, "height_of_its_Ru_above_the_undisturbed_layer's_highest_heavy_atom_Å": -0.4, "bonded_neighbours_Å": {"O115": "H116 0.97, Zr93 2.25, Zr104 2.33", "Ru152": "C163 1.87, C167 1.88, C154 2.07, C155 2.14, C153 2.27, C156 2.27", "C165": "O166 1.13"}, "bader_charges_e": {"O115": -1.26, "Ru152": 0.89, "C165": 1.24}, "gap_eV": {"r²SCAN+rVV10": 3.36, "HSE06-D3(BJ)": 4.27}, "dipole_e_Å": 0.06}, {"state": "the surface without what leaves", "energy_eV": 1.27, "lengths_Å": {"Ru152–O115": 2.42}, "height_of_its_Ru_above_the_undisturbed_layer's_highest_heavy_atom_Å": -0.4, "bonded_neighbours_Å": {"O115": "H116 0.97, Zr93 2.23, Zr104 2.35", "Ru152": "C167 1.87, C163 1.88, C154 2.07, C155 2.14, C156 2.27, C153 2.29"}, "bader_charges_e": {"O115": -1.25, "Ru152": 0.89}, "gap_eV": {"r²SCAN+rVV10": 3.17, "HSE06-D3(BJ)": 4.06}, "dipole_e_Å": 0.03}], "positions_Å": {"the products on the surface": "Zr93 7.81 5.48 14.04; Zr101 4.54 3.32 14.44; Zr104 5.01 7.30 14.78; O115 6.92 6.48 15.84; H116 7.33 7.36 15.82; Ru152 7.40 6.80 18.24; C153 9.29 5.57 18.47; C154 9.35 6.91 18.93; C155 8.48 7.18 20.05; C156 9.34 7.93 17.94; H157 9.73 5.33 17.51; H158 9.21 4.77 19.19; H159 8.40 8.20 20.41; H160 8.36 6.42 20.81; H161 9.35 8.97 18.23; H162 9.82 7.73 16.98; C163 6.20 5.57 18.98; O164 5.50 4.87 19.58; C165 5.37 2.54 17.88; O166 4.97 3.13 17.01; C167 6.16 8.18 18.53; O168 5.43 8.99 18.93"}}, {"sort": "an attack at a lone pair of the inhibitor's O", "equation": "[C₂H₃O₂]* + Ru(tmm)(CO)₃ → [C₂H₃O₂]Ru(tmm)(CO)₂* + CO", "outcome": "DFT converged a saddle. On the way in between the inhibitors, the potential found no hump that lay above both its own top of the reaction and a level 1.1 eV under the gas.", "doubts": ["Some of these results are doubtful; see the notes after them."], "values": [{"quantity": "energy of the saddle, from the layer and the gas apart", "eV": {"r²SCAN+rVV10": 1.13, "HSE06-D3(BJ)": 1.14, "optB88-vdW": 0.93, "rev-vdW-DF2": 1.33, "ωB97M-V": 0.85}, "agreement": "The slab's 5 methods with dispersion agree on the sign, and span 0.48 eV, or 42% of r²SCAN+rVV10's value."}, {"quantity": "barrier, from the bound precursor to the saddle", "eV": {"r²SCAN+rVV10": 2.04, "HSE06-D3(BJ)": 2.15, "optB88-vdW": 1.97, "rev-vdW-DF2": 2.06, "ωB97M-V": 1.86}, "agreement": "The slab's 5 methods with dispersion span 0.29 eV, or 14% of r²SCAN+rVV10's value."}, {"quantity": "reaction energy with all the products on the surface, from the layer and the gas apart", "eV": {"r²SCAN+rVV10": 0.28, "HSE06-D3(BJ)": 0.31, "optB88-vdW": 0.12, "rev-vdW-DF2": 0.55, "ωB97M-V": -0.04}, "agreement": "The slab's 5 methods with dispersion disagree on the sign, and span 0.59 eV, or 211% of r²SCAN+rVV10's value."}, {"quantity": "reaction energy with its last product in the gas, from the layer and the gas apart", "eV": {"r²SCAN+rVV10": 0.9, "HSE06-D3(BJ)": 0.89, "optB88-vdW": 0.77, "rev-vdW-DF2": 1.1, "ωB97M-V": 0.54}, "agreement": "The slab's 5 methods with dispersion agree on the sign, and span 0.56 eV, or 62% of r²SCAN+rVV10's value."}], "states": [{"state": "the reaction's top", "energy_eV": 1.13, "lengths_Å": {"Ru152–O127": 2.7, "Ru152–C163": 2.78}, "height_of_its_Ru_above_the_undisturbed_layer's_highest_heavy_atom_Å": 0.6, "bonded_neighbours_Å": {"O127": "C125 1.26, Zr105 2.41", "Ru152": "C165 1.86, C167 1.89, C154 2.07, C156 2.13, C153 2.26, C155 2.32", "C163": "O164 1.13"}, "bader_charges_e": {"O127": -1.25, "Ru152": 0.9, "C163": 1.15}, "gap_eV": {"r²SCAN+rVV10": 3.0, "HSE06-D3(BJ)": 3.92}, "dipole_e_Å": 0.58}, {"state": "the products on the surface", "energy_eV": 0.28, "lengths_Å": {"Ru152–O127": 2.23, "Ru152–C163": 5.21}, "height_of_its_Ru_above_the_undisturbed_layer's_highest_heavy_atom_Å": 0.2, "bonded_neighbours_Å": {"O127": "C125 1.26, Ru152 2.23, Zr105 2.52", "Ru152": "C165 1.87, C167 1.87, C154 2.07, C156 2.16, C155 2.25, C153 2.28, O127 2.23", "C163": "O164 1.13, Zr102 2.58"}, "bader_charges_e": {"O127": -1.25, "Ru152": 0.95, "C163": 1.18}, "gap_eV": {"r²SCAN+rVV10": 3.51, "HSE06-D3(BJ)": 4.55}, "dipole_e_Å": 0.42}, {"state": "the surface without what leaves", "energy_eV": 0.9, "lengths_Å": {"Ru152–O127": 2.23}, "height_of_its_Ru_above_the_undisturbed_layer's_highest_heavy_atom_Å": 0.2, "bonded_neighbours_Å": {"O127": "C125 1.26, Ru152 2.23, Zr105 2.52", "Ru152": "C165 1.86, C167 1.87, C154 2.07, C156 2.16, C155 2.25, C153 2.28, O127 2.23"}, "bader_charges_e": {"O127": -1.25, "Ru152": 0.95}, "gap_eV": {"r²SCAN+rVV10": 3.85, "HSE06-D3(BJ)": 4.8}, "dipole_e_Å": 0.41}], "notes_on_the_results": {"doubts": ["Its saddle wasn't followed down to the reactants and the products."]}}], "not_searched": ["The clean face's reaction Ru(tmm)(CO)₃ → RuC₇H₆O₃*, with new covalent bonds wasn't searched here."], "rates": {"celsius": [150, 250, 350], "gas_pressure_Pa": 10, "log10_collisions_with_a_site_per_second": [4.2, 4.2, 4.1], "the_whole_molecule": {"vibrations": "estimated", "entropy_of_adsorption_J_per_mol_K_at_250_C_and_1_bar": -184, "desorption": {"log10_prefactor_per_second_at_250_C": 17.6, "arrhenius_activation_energy_eV_at_250_C": {"r²SCAN+rVV10": 0.8, "rev-vdW-DF2": 0.62, "optB88-vdW": 0.93, "HSE06-D3(BJ)": 0.89, "ωB97M-V": 0.89}, "log10_rate_constant_per_second": {"r²SCAN+rVV10": [8.0, 9.9, 11.1], "rev-vdW-DF2": [10.1, 11.5, 12.5], "optB88-vdW": [6.5, 8.6, 10.0], "HSE06-D3(BJ)": [6.9, 9.0, 10.3], "ωB97M-V": [6.9, 9.0, 10.3], "spread": [3.6, 2.9, 2.5]}}, "log10_share_of_sites_taken_if_it_did_not_react": {"r²SCAN+rVV10": [-3.8, -5.7, -7.0], "rev-vdW-DF2": [-5.9, -7.4, -8.4], "optB88-vdW": [-2.3, -4.5, -5.9], "HSE06-D3(BJ)": [-2.7, -4.8, -6.2], "ωB97M-V": [-2.7, -4.8, -6.2], "spread": [3.6, 2.9, 2.5]}}, "reactions": [{"equation": "O–H* + Ru(tmm)(CO)₃ → O–Ru(CO)₃(tmm·H)*"}, {"equation": "Ru(tmm)(CO)₃ → Ru(tmm)(CO)₂* + CO", "note": "Its energy rises all the way to its products, with no transition state.", "vibrations": "estimated", "desorption_of_its_by_product": {"log10_rate_constant_per_second": {"r²SCAN+rVV10": [12.5, "at once", "at once"], "rev-vdW-DF2": ["at once", "at once", "at once"], "optB88-vdW": [12.5, 13.0, "at once"], "HSE06-D3(BJ)": ["at once", "at once", "at once"], "ωB97M-V": [12.3, 12.9, "at once"]}}, "log10_chance_that_a_colliding_molecule_reacts_before_it_leaves": {"r²SCAN+rVV10": [-17.2, -14.5, -12.7], "rev-vdW-DF2": [-19.8, -16.8, -14.7], "optB88-vdW": [-15.0, -12.7, -11.2], "HSE06-D3(BJ)": [-15.9, -13.6, -12.0], "ωB97M-V": [-12.7, -10.8, -9.6], "spread": [7.1, 6.0, 5.1]}, "log10_rate_per_site_per_second_if_it_were_the_only_reaction": {"r²SCAN+rVV10": [-13.0, -10.3, -8.5], "rev-vdW-DF2": [-15.6, -12.6, -10.6], "optB88-vdW": [-10.8, -8.5, -7.1], "HSE06-D3(BJ)": [-11.6, -9.4, -7.8], "ωB97M-V": [-8.5, -6.7, -5.5], "spread": [7.1, 5.9, 5.1]}}, {"equation": "[C₂H₃O₂]* + Ru(tmm)(CO)₃ → [C₂H₃O₂]Ru(tmm)(CO)₂* + CO, where the inhibitor's group is in square brackets", "vibrations": "estimated", "over_its_transition_state_from_the_bound_molecule": {"log10_prefactor_per_second_at_250_C": 13.0, "log10_rate_constant_per_second": {"r²SCAN+rVV10": [-11.0, -6.4, -3.3], "rev-vdW-DF2": [-11.2, -6.6, -3.4], "optB88-vdW": [-10.1, -5.7, -2.7], "HSE06-D3(BJ)": [-12.2, -7.4, -4.1], "ωB97M-V": [-8.8, -4.6, -1.8], "spread": [3.4, 2.8, 2.3]}}, "log10_rate_per_site_per_second_if_it_were_the_only_reaction": {"r²SCAN+rVV10": [-14.8, -12.1, -10.2], "rev-vdW-DF2": [-17.1, -14.0, -11.8], "optB88-vdW": [-12.4, -10.2, -8.6], "HSE06-D3(BJ)": [-14.9, -12.2, -10.3], "ωB97M-V": [-11.5, -9.4, -8.0], "spread": [5.6, 4.6, 3.8]}}]}}, "notes_on_the_results": {"doubts": ["Every OH bridges two Zr, whereas half of those on the like face of HfO₂ are terminal, so the two differ in their sites as well as their cation."]}, "run_times": ["annealing of the layer with the learned potential PET-MAD and D3(BJ), 2 runs (151 to 156 atoms): 557 to 695 s each on 16 vCPUs (AMD EPYC).", "search for the precursor's poses on the layer with the learned potential PET-MAD and D3(BJ), 2 runs (168 to 173 atoms): 642 to 713 s each on 16 vCPUs (AMD EPYC, Intel Xeon).", "search for the precursor's reaction in the layer with the learned potential PET-MAD and D3(BJ), 5 runs (168 to 173 atoms): 2,040 to 3,325 s each on 16 vCPUs (AMD EPYC).", "r²SCAN+rVV10 relaxation of a molecule in the DFT code, with the learned potential PET-MAD choosing the steps, 2 runs (2 to 17 atoms): 14 to 42 s each on 8 vCPUs (AMD EPYC).", "r²SCAN+rVV10 single point of a molecule in the DFT code, with a search for lower electronic states, 2 runs (2 to 17 atoms): 18 to 45 s each on 8 vCPUs (AMD EPYC).", "r²SCAN+rVV10 relaxation, with the learned potential PET-MAD choosing the steps, 18 runs (151 to 173 atoms): 29 to 228 s each on 16 vCPUs (AMD EPYC, Intel Xeon).", "anneals by molecular dynamics, and relaxations with a learned potential, and not DFT, 7 runs (168 to 173 atoms): 75 to 171 s each on one shared H100.", "r²SCAN+rVV10 single point, with a search for lower electronic states, 16 runs (151 to 173 atoms): 137 to 813 s each on 16 vCPUs (AMD EPYC, Intel Xeon).", "r²SCAN+rVV10 held relaxation, with the learned potential PET-MAD choosing the steps (173 atoms): 84 s on 16 vCPUs (AMD EPYC).", "r²SCAN+rVV10 search for a saddle in the DFT code, with the learned potential PET-MAD choosing the steps, 6 runs (168 to 173 atoms): 256 to 749 s each on 16 vCPUs (AMD EPYC, Intel Xeon).", "rev-vdW-DF2 single point, with a search for lower electronic states, 2 runs (151 to 156 atoms): 53 to 89 s each on 16 vCPUs (AMD EPYC).", "optB88-vdW single point, with a search for lower electronic states, 2 runs (151 to 156 atoms): 51 to 57 s each on 16 vCPUs (AMD EPYC).", "HSE06-D3(BJ) single point, with a search for lower electronic states (156 atoms): 685 s on 16 vCPUs (Intel Xeon).", "ωB97M-V single point, with a search for lower electronic states (156 atoms): 1,662 s on 16 vCPUs (AMD EPYC).", "rev-vdW-DF2 single point of a molecule in the DFT code, with a search for lower electronic states, 2 runs (2 to 17 atoms): 12 to 36 s each on 8 vCPUs (AMD EPYC).", "optB88-vdW single point of a molecule in the DFT code, with a search for lower electronic states, 2 runs (2 to 17 atoms): 10 to 38 s each on 8 vCPUs (AMD EPYC).", "HSE06-D3(BJ) single point of a molecule in the DFT code, with a search for lower electronic states (17 atoms): 16 s on one H200.", "ωB97M-V single point of a molecule in the DFT code, with a search for lower electronic states (17 atoms): 24 s on one H200.", "HSE06-D3(BJ) single point of a molecule in the DFT code, with a search for lower electronic states (2 atoms): 11 s on 8 vCPUs (AMD EPYC).", "ωB97M-V single point of a molecule in the DFT code, with a search for lower electronic states (2 atoms): 28 s on 8 vCPUs (AMD EPYC).", "rev-vdW-DF2 single points on 5 structures in the DFT code, with a search for lower electronic states (173 atoms): 314 s on 16 vCPUs (Intel Xeon).", "optB88-vdW single points on 5 structures in the DFT code, with a search for lower electronic states (173 atoms): 274 s on 16 vCPUs (AMD EPYC).", "HSE06-D3(BJ) single points on 5 structures in the DFT code, with a search for lower electronic states (173 atoms): 110 s on one H100.", "ωB97M-V single points on 5 structures in the DFT code, with a search for lower electronic states (173 atoms): 28,083 s on 16 vCPUs (Intel Xeon).", "HSE06-D3(BJ) single point, with a search for lower electronic states (151 atoms): 25 s on one H200.", "ωB97M-V single point, with a search for lower electronic states (151 atoms): 41 s on one H200.", "rev-vdW-DF2 single points on 9 structures in the DFT code, with a search for lower electronic states (168 atoms): 519 s on 16 vCPUs (AMD EPYC).", "optB88-vdW single points on 9 structures in the DFT code, with a search for lower electronic states (168 atoms): 505 s on 16 vCPUs (AMD EPYC).", "HSE06-D3(BJ) single points on 9 structures in the DFT code, with a search for lower electronic states (168 atoms): 3,994 s on 16 vCPUs (AMD EPYC).", "ωB97M-V single points on 9 structures in the DFT code, with a search for lower electronic states (168 atoms): 14,019 s on 16 vCPUs (AMD EPYC)."]}